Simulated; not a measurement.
{"formula": "Hg2Cd2ZnTe5", "space_group": "I-4m2", "property": "spin–orbit splittings at the band edges", "method": {"name": "r²SCAN with spin–orbit coupling", "program": "dft", "known_error": "In our tests on 11 semiconductors with no atom heavier than tellurium, r²SCAN's split-off energies were typically 5% under the measured ones (in Carrier and Wei, arXiv:cond-mat/0403409), while its gaps are usually too narrow, and its spin splittings have had only one test against measurement (Sakano et al., arXiv:1205.3005)."}, "notes": ["The bands, and so the gap, were made self-consistent with spin–orbit coupling, with no atom moved.", "The remaining notes are on the crystal's structure and ground state.", "The ground state's two gaps alone don't show whether spin–orbit coupling has inverted the bands.", "With spin–orbit coupling a gap in r²SCAN+rVV10 is usually too narrow, unless the bands are inverted, so it needn't be nearer the real one than the gap without."], "caution": "Some of these results are doubtful; see the notes after them.", "values": {"r²SCAN_gap_without_the_coupling_eV": 0.49, "r²SCAN_gap_with_the_coupling_eV": 0.25, "valence_top_at": "Γ", "conduction_bottom_at": "Γ", "valence_spin_splitting_meV": 0, "valence_spin_splitting_coefficient_α_eV_Å": "under 0.05", "conduction_spin_splitting_meV": 0, "conduction_spin_splitting_coefficient_α_eV_Å": 0.09}, "structure": {"cell": {"a": 4.536, "c": 32.356}, "sites": [["Hg", "4e", 0, 0, 0.1985], ["Cd", "4e", 0, 0, 0.4046], ["Zn", "2a", 0, 0, 0], ["Te", "2c", 0, 0.5, 0.25], ["Te", "4f", 0, 0.5, 0.0438], ["Te", "4f", 0, 0.5, 0.6467]], "relaxed_in": "r²SCAN+rVV10", "starting_structure": "a calculated one, made by putting other elements into a structure from the Materials Project or the Crystallography Open Database and relaxing it with the learned potential PET-OMat"}, "ground_state": {"method": "r²SCAN+rVV10", "program": "dft", "energy_above_hull_meV_per_atom": 11, "magnetic_order": "none"}, "notes_on_the_results": {"notes": ["In so narrow a gap the coupling may have inverted the bands, which this calculation doesn't check.", "r²SCAN's gap with the coupling, 0.25 eV, is well under HSE06's with spin–orbit coupling, 0.58, which can make the spin splittings many times too large.", "Without the coupling, the valence edge at Γ has three levels within 118 meV. With it, the second pair of levels there lies 67 meV lower than the first, and the third 807 meV lower. The closest fit to one threefold level has a split-off energy of 767 meV. That doesn't count as a value, since without the coupling another level lies 834 meV lower, and the coupling here may be strong enough to mingle the two.", "Without the coupling, the conduction edge isn't a threefold level that lies clear of the other bands, so it gets no split-off energy.", "Spins at the valence edge: the band's two branches lie within 1 meV of each other. Near Γ they have no splitting that is linear in k, or one with a coefficient under 0.05 eV Å.", "Spins at the conduction edge: the band's two branches lie within 1 meV of each other. Near Γ they part by 2αk, with a linear coefficient α of 0.09 eV Å across [0 0 1] and next to nothing along it. The spins turn the opposite way to k as k goes round the point, in Dresselhaus's pattern. Their component along any one axis makes up at most 50% of their squared length, with each direction of k weighted by its splitting squared. By the same measure, Rashba's pattern makes up 0%.", "The remaining notes are on the crystal's structure and ground state.", "In r²SCAN+rVV10, a gap as narrow as this crystal's is often half the real one, or less."]}, "run_times": {"this_property": ["r²SCAN single point, 2 runs (10 atoms): 9 s (25 k-points) and 17 s (128 k-points) on 4 vCPUs (AMD EPYC).", "r²SCAN single point with band energies, 2 runs (10 atoms, 81 k-points): 14 s (bands at 3 k-points) and 31 s (bands at 53 k-points) on 4 vCPUs (AMD EPYC).", "r²SCAN+SOC single point with band energies (10 atoms, 49 k-points, with a search for the band edges over many further k-points): 68 s on 16 vCPUs (AMD EPYC).", "Together these used 23 vCPU-minutes."]}}